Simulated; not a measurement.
{"formula": "LaAu3Ga2", "space_group": "C2/m", "property": "electric field gradients and quadrupole couplings", "method": {"name": "r²SCAN", "program": "dft", "known_error": "These runs use's own PAW data, which differ from the ground state's."}, "notes": ["The gradients are for atoms at rest. Vzz is the tensor's principal value of largest size. A coupling is the size of eQVzz/h, for the isotope's tabulated quadrupole moment Q (Stone, IAEA, INDC(NDS)-0833, 2021). A site's number counts its element's sites in the structure's order.", "Spin–orbit coupling is left out, which can move the gradients at and beside Au. In our tests it moved some heavy elements' by next to nothing, and Bi's in Bi₂Se₃ by over half."], "caution": "Some of these results are doubtful; see the notes after them.", "values": {"sites": {"La1": {"Vzz_1e21_V_per_m2": 5.5, "asymmetry": 0.03, "isotope": "139La", "quadrupole_coupling_size_MHz": 27.4, "highest_NQR_line_MHz": 5.87}, "La2": {"Vzz_1e21_V_per_m2": 6.19, "asymmetry": 0.54, "isotope": "139La", "quadrupole_coupling_size_MHz": 30.8, "highest_NQR_line_MHz": 6.41}, "Au1": {"Vzz_1e21_V_per_m2": 9.98, "asymmetry": 0.91, "Vzz_axis": "along b", "isotope": "197Au", "quadrupole_coupling_size_MHz": 132, "highest_NQR_line_MHz": 74.6}, "Au2": {"Vzz_1e21_V_per_m2": 13.6, "asymmetry": 0.08, "Vzz_axis": "at 80° to its shortest bond (to Ga)", "isotope": "197Au", "quadrupole_coupling_size_MHz": 180, "highest_NQR_line_MHz": 90.3}, "Au3": {"Vzz_1e21_V_per_m2": -13.8, "asymmetry": 0.3, "Vzz_axis": "along a", "isotope": "197Au", "quadrupole_coupling_size_MHz": 183, "highest_NQR_line_MHz": 92.9}, "Au4": {"Vzz_1e21_V_per_m2": -18.4, "asymmetry": 0.59, "Vzz_axis": "towards a neighbouring Au", "isotope": "197Au", "quadrupole_coupling_size_MHz": 243, "highest_NQR_line_MHz": 128}, "Au5": {"Vzz_1e21_V_per_m2": -14.6, "asymmetry": 0.38, "Vzz_axis": "at 31° to its shortest bond (to Ga)", "isotope": "197Au", "quadrupole_coupling_size_MHz": 193, "highest_NQR_line_MHz": 98.9}, "Ga1": {"Vzz_1e21_V_per_m2": -2.38, "asymmetry": 0.84, "isotope": "69Ga", "quadrupole_coupling_size_MHz": 9.83, "highest_NQR_line_MHz": 5.46}, "Ga2": {"Vzz_1e21_V_per_m2": 1.06, "asymmetry": 0.68, "isotope": "69Ga", "quadrupole_coupling_size_MHz": 4.36, "highest_NQR_line_MHz": 2.35}, "Ga3": {"Vzz_1e21_V_per_m2": 1.49, "asymmetry": 0.82, "isotope": "69Ga", "quadrupole_coupling_size_MHz": 6.15, "highest_NQR_line_MHz": 3.4}}}, "structure": {"cell": {"a": 17.059, "b": 4.347, "c": 10.42, "beta": 107.86}, "sites": [["La", "2a", 0, 0, 0], ["La", "4i", 0.1532, 0, 0.6986], ["Au", "2d", 0, 0.5, 0.5], ["Au", "4i", 0.0476, 0, 0.3465], ["Au", "4i", 0.2204, 0, 0.3682], ["Au", "4i", 0.3404, 0, 0.054], ["Au", "4i", 0.3751, 0, 0.8122], ["Ga", "4i", 0.2045, 0, 0.108], ["Ga", "4i", 0.3571, 0, 0.5505], ["Ga", "4i", 0.4786, 0, 0.2343]], "relaxed_in": "r²SCAN", "starting_structure": "a calculated one from the Alexandria database"}, "ground_state": {"method": "r²SCAN", "program": "dft", "energy_above_hull_meV_per_atom": 12, "magnetic_order": "none"}, "notes_on_the_results": {"notes": ["By Löwdin's projections in the DFT code, Au3's d orbitals hold 9.61 electrons, and dxy + dx²−y² − (dxz + dyz)/2 − dz² is +0.02, with z along the axis of Vzz; Au4's d orbitals hold 9.57 electrons, and dxy + dx²−y² − (dxz + dyz)/2 − dz² is +0.02, with z along the axis of Vzz; Au5's d orbitals hold 9.61 electrons, and dxy + dx²−y² − (dxz + dyz)/2 − dz² is +0.03, with z along the axis of Vzz. These counts move charge from anions to cations, so they compare only between sites with like neighbours, and to about 0.03 electron. A positive imbalance makes Vzz more positive, but uneven p orbitals, which aren't counted, often outweigh it.", "The gradient at Au1, Au2, Au3, Au4 and Au5 is less sure than the known error says. Those of linear gold(I) were 11 to 38% too small, and those of square-planar gold(III) up to 1.9 mm/s off, most of all where the measured one is near zero.", "At La1, La2, Ga1, Ga2 and Ga3, a coarser mesh of k-points may change the gradient by up to a quarter, or by 0.04 × 10²¹ V/m² where it is small.", "Where the asymmetry is near 1, Vzz's sign and axis say little."]}, "run_times": {"this_property": ["r²SCAN single point with electric field gradients (18 atoms, 480 k-points): 47 s on 16 vCPUs (AMD EPYC).", "r²SCAN single point with electric field gradients on a coarser k-mesh as a check (18 atoms, 288 k-points): 5.2 min on 4 vCPUs (Intel Xeon).", "r²SCAN single point (18 atoms, 288 k-points): 79 s on 16 vCPUs (Intel Xeon).", "Together these used 55 vCPU-minutes."]}}